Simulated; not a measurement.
{"subject": "A step of wet etching: the Si–O bond of SiH(OH)₂–OSiH₃, attacked in water by water, helped by H₃PO₄, with 3 further water molecules", "context": "The cluster is a free molecule that stands for one site of hydrogen silsesquioxane, with no lattice to hold it. The etchant is met in hot phosphoric acid. Clusters and etchants are crossed systematically, so this needn't be a workable etch, and one step's rate isn't a film's etch rate.", "cluster_smiles": "O[SiH:1](O)[O:2][SiH3]", "etchant_smiles": "[OH2:3].OP(O)(O)=O", "numbered_atoms": "1 is the centre, 2 leaves it, and 3 or an atom like it attacks. Protons on N, O, S and halogens are free to move, so the names are of the starting forms.", "total_charge": 0, "method": {"search": "A learned potential (OrbMol-v2), with a correction for the solvent that we fitted to DFT, searched at random for the complexes, intermediates and saddles, with protons passing directly or by way of the other molecules. It kept only paths on which the named etchant breaks the named bond, though a water may bind the centre too, and which leave the cluster's other bonds whole. So an attack by another of the molecules, on another bond or on a capping group may be faster. Most of that search ran on a quicker network that we taught to copy the potential, which then refined the lowest. All structures are closed shells, so no path by way of radicals, or of the solid's own electrons and holes, was searched.", "structures_and_vibrations": "B3LYP-D4 in PySCF, in a C-PCM continuum of water with SMD's radii (but at least 2 Å for metals), then converged the lowest candidates, followed each saddle downhill to both its ends by relaxations in short steps, and gave the vibrations, by differences of its forces. Its basis is def2-SVP on H to F, and def2-TZVP on heavier atoms without the main groups' f functions, with diffuse functions on N, chalcogens and halogens. Every structure, vibration and energy here is from DFT or beyond. ", "energies": "Final energies are single points by PySCF, in the def2-TZVPD basis with density fitting, in SMD's continuum of water at 25 °C, with SMD18's radii for Br and I and at least 2 Å for each metal. Elements past Kr have def2's scalar-relativistic core potentials, and there is no other relativity, no spin–orbit coupling and no counterpoise correction. The second continuum is C-PCM, with 1.2 times the van der Waals radii (1.32 Å for H, and at least 2.4 Å for metals) and no surface tensions. The values in a vacuum are on the same structures. There most ions with two or more negative charges don't bind their last electrons, which only the basis holds in. CCSD(T) is a composite estimate of its basis limit in a vacuum, with ωB97M-V's solvation energy added: Hartree–Fock in quadruple zeta, MP2's correlation extrapolated from triple and quadruple zeta (both by PySCF), and Psi4's DLPNO-CCSD(T) less its local MP2 in triple zeta, with its normal cut-offs, but for a tight one on pairs and looser ones on triples. The bases are jun-cc-pV(n+d)Z for H, B to F and Al to Cl, cc-pwCVnZ for the d block, and aug-cc-pwCVnZ less its highest diffuse shell for the heavier p block, with core potentials from Cu on. The d block's outer cores and the heavier p block's d shells are correlated, and other cores are frozen. On 14 small reactions of ours, the local approximation was 0.014 eV (0.6% of their mean size) from canonical CCSD(T) on average, and at most 0.04 eV (3%), and bound every complex a little too weakly.", "charges_and_bond_orders": "Charges, Wiberg's bond orders (both in intrinsic atomic orbitals) and frontier levels are ωB97M-V's in SMD. Atoms are numbered by their lines in that point's own structure, and angles are in degrees.", "free_energies": "A free energy adds to each method's energy the zero-point and thermal terms of a rigid rotor and harmonic oscillator, with Grimme's free-rotor entropy for soft modes, at 1 mol/L. Each state is the lowest arrangement that was found for it, with no symmetry number or entropy of conformers, so values are for one bond. Changes of conformer and of hydrogen bonds, the moves of protons away from an intermediate's centre or within the reactants' and products' complexes, and a metal's uptake of water are all taken to be fast.", "barriers_and_rates": "The barrier is the largest rise in free energy along the path, from the separate reactants, their complex, or any intermediate that is reached before that rise's top. B3LYP-D4, with estimated thermal terms, judges which minima off the path are so reached. But where such a minimum seemed deep enough to raise the barrier, and its way in lay within about 30 kJ/mol of that top, ωB97M-V at 25 °C settles it for all methods. Every method's barrier is along the path that is lowest by ωB97M-V, which needn't be its own lowest. Rates are Eyring's, with no tunnelling or recrossing. The continuum is that of pure water at 25 °C at every temperature, which is a rough stand-in for a hot or concentrated bath, and its own entropy is counted in the energy. Bringing molecules together costs a gas's entropy here, so a barrier from the separate reactants probably grows too fast with temperature, by roughly 15 kJ/mol in 100 K, and these rates give no reliable activation energy."}, "known_errors": "These calculations missed their check against measurements, in every method. On 31 measured rates of molecules in water, ωB97M-V's barriers are 13 kJ/mol (17%) off on average, which is over a hundredfold in rate. It orders 49 of 53 clearly different pairs of molecules' rates rightly, but its differences are about as far off as the measured ones are large. Against 19 etch rates of Si, Ge and their compounds, each taken as one site's barrier, it's 27 kJ/mol (30%) off, and orders only 16 of 21 clear pairs rightly, so it doesn't predict selectivities. Its 22 activation energies are 30 kJ/mol (51%) too low on average. No molecule tested an oxidation, fluoride's attack on Si, or any bond of Si or Ge but Si–O, and nothing tested HfO₂, ZrO₂, a low-k film or any III–V compound but AlN. For Si–O bonds, ωB97M-V's barriers are 13 kJ/mol (19%) too high on average for four methylsiloxanes with H₃O⁺ and OH⁻, but 30 (30%) too low against six etch rates of silica. Water's own path also runs in such a bath, so a barrier above water's doesn't mean that this etchant slows the step. In our own tests, three new searches in place of the one, with an earlier and less thorough way of following them up, moved 102 barriers by 4 kJ/mol (6%) on average, 13 of them by over 10, and by at most 26. Converging and vibrating the structures again in a triple-zeta basis on every atom moved 21 smaller cases' barriers by 1.2 kJ/mol (1.4%) on average, and by at most 4. The forces leave out the grid's response. Adding it, on a finer grid, moved 34 structures' free energies by 0.3 kJ/mol on average (0.4% of a typical barrier), and by at most 3.", "separate_reactants": {"about": "The zero of every level is the cluster alone at 1 mol/L, and the etchant together with its waters at 1 mol/L, each in the continuum.", "cluster": {"centre": "Si2", "centre's_charge": 1.71, "centre's_neighbours": [{"atoms": "Si2–O4", "group": "O(Si), which leaves", "length_ang": 1.625, "bond_order": 0.73, "charge": -1.02, "hydrogen_bonds_accepted": 0}, {"atoms": "Si2–O1", "group": "OH", "length_ang": 1.64, "bond_order": 0.77, "charge": -0.91, "hydrogen_bonds_accepted": 0, "angle_from_the_leaving_atom": 112}, {"atoms": "Si2–O3", "group": "OH", "length_ang": 1.645, "bond_order": 0.74, "charge": -0.92, "hydrogen_bonds_accepted": 0, "angle_from_the_leaving_atom": 105}, {"atoms": "Si2–H7", "group": "H", "length_ang": 1.468, "bond_order": 0.84, "charge": -0.21, "angle_from_the_leaving_atom": 110}], "highest_filled_eV": -11.179, "lowest_empty_eV": 0.828}, "etchant_with_its_waters": {"molecules": "H₃PO₄ + 4 H₂O", "highest_filled_eV": -11.133}}, "mechanism": "associative: the centre takes a new group, and the bond breaks afterwards", "lowest_path_found": [{"point": "the reactants' complex", "molecules": "Si₂H₆O₃ + H₃PO₄ + 4 H₂O", "free_energy_at_25_C_kJ_per_mol": {"ωB97M-V": 11.8, "PBE0-D3(BJ)": 5.9, "r²SCAN-D4": 3.7, "LC-ωPBE-D3(BJ)": 11.2, "ωB97M-V in C-PCM": 10.8}, "energy_without_thermal_terms_by_ωB97M-V_kJ_per_mol": -52.3, "centre": "Si2", "centre's_charge": 1.68, "centre's_neighbours": [{"atoms": "Si2–O4", "group": "O(Si), which leaves", "length_ang": 1.631, "bond_order": 0.72, "charge": -1.02, "hydrogen_bonds_accepted": 0}, {"atoms": "Si2–O1", "group": "OH", "length_ang": 1.648, "bond_order": 0.73, "charge": -0.91, "hydrogen_bonds_accepted": 1, "angle_from_the_leaving_atom": 106}, {"atoms": "Si2–O3", "group": "OH", "length_ang": 1.631, "bond_order": 0.8, "charge": -0.93, "hydrogen_bonds_accepted": 0, "angle_from_the_leaving_atom": 113}, {"atoms": "Si2–H16", "group": "H", "length_ang": 1.47, "bond_order": 0.84, "charge": -0.21, "angle_from_the_leaving_atom": 108}], "imaginary_modes_counted_as_real_per_cm": ["43i"]}, {"point": "saddle 1", "what": "Between the two ends of its descents, Si2–O12 forms.", "unstable_mode_per_cm": "104i", "that_mode_mostly_changes": ["Si2–O12"], "free_energy_at_25_C_kJ_per_mol": {"ωB97M-V": 53.8, "PBE0-D3(BJ)": 55.0, "r²SCAN-D4": 51.8, "LC-ωPBE-D3(BJ)": 55.8, "ωB97M-V in C-PCM": 57.9}, "energy_without_thermal_terms_by_ωB97M-V_kJ_per_mol": -5.7, "note": "By ωB97M-V, with the thermal terms, it lies under a neighbouring minimum, and so is no barrier from that side.", "centre": "Si2", "centre's_charge": 1.66, "centre's_neighbours": [{"atoms": "Si2–O4", "group": "O(Si), which leaves", "length_ang": 1.669, "bond_order": 0.67, "charge": -1.03, "hydrogen_bonds_accepted": 0}, {"atoms": "Si2–O1", "group": "OH", "length_ang": 1.651, "bond_order": 0.75, "charge": -0.91, "hydrogen_bonds_accepted": 0, "angle_from_the_leaving_atom": 102}, {"atoms": "Si2–O3", "group": "OH", "length_ang": 1.674, "bond_order": 0.68, "charge": -0.86, "hydrogen_bonds_accepted": 1, "angle_from_the_leaving_atom": 101}, {"atoms": "Si2–O12", "group": "OH₂", "length_ang": 2.364, "bond_order": 0.19, "charge": -0.76, "hydrogen_bonds_accepted": 0, "angle_from_the_leaving_atom": 177}, {"atoms": "Si2–H16", "group": "H", "length_ang": 1.464, "bond_order": 0.83, "charge": -0.22, "angle_from_the_leaving_atom": 103}]}, {"point": "intermediate 1", "what": "an adduct", "molecules": "Si₂H₈O₄ + H₃PO₄ + 3 H₂O", "free_energy_at_25_C_kJ_per_mol": {"ωB97M-V": 58.7, "PBE0-D3(BJ)": 56.4, "r²SCAN-D4": 53.3, "LC-ωPBE-D3(BJ)": 58.8, "ωB97M-V in C-PCM": 57.1}, "energy_without_thermal_terms_by_ωB97M-V_kJ_per_mol": -11.5, "centre": "Si2", "centre's_charge": 1.64, "centre's_neighbours": [{"atoms": "Si2–O4", "group": "O(Si), which leaves", "length_ang": 1.716, "bond_order": 0.6, "charge": -1.04, "hydrogen_bonds_accepted": 0}, {"atoms": "Si2–O1", "group": "OH", "length_ang": 1.666, "bond_order": 0.73, "charge": -0.91, "hydrogen_bonds_accepted": 0, "angle_from_the_leaving_atom": 96}, {"atoms": "Si2–O3", "group": "OH", "length_ang": 1.705, "bond_order": 0.63, "charge": -0.84, "hydrogen_bonds_accepted": 2, "angle_from_the_leaving_atom": 94}, {"atoms": "Si2–O12", "group": "OH₂", "length_ang": 1.962, "bond_order": 0.36, "charge": -0.72, "hydrogen_bonds_accepted": 0, "angle_from_the_leaving_atom": 179}, {"atoms": "Si2–H16", "group": "H", "length_ang": 1.475, "bond_order": 0.81, "charge": -0.24, "angle_from_the_leaving_atom": 97}]}, {"point": "saddle 2", "what": "Between the two ends of its descents, H23 moves from O6 to O7.", "unstable_mode_per_cm": "630i", "that_mode_mostly_changes": ["O6–H23", "O7–H23"], "free_energy_at_25_C_kJ_per_mol": {"ωB97M-V": 81.5, "PBE0-D3(BJ)": 71.5, "r²SCAN-D4": 65.0, "LC-ωPBE-D3(BJ)": 75.0, "ωB97M-V in C-PCM": 83.8}, "energy_without_thermal_terms_by_ωB97M-V_kJ_per_mol": 15.6, "note": "By ωB97M-V, with the thermal terms, it lies under a neighbouring minimum, and so is no barrier from that side.", "centre": "Si2", "centre's_charge": 1.62, "centre's_neighbours": [{"atoms": "Si2–O4", "group": "O(Si), which leaves", "length_ang": 1.791, "bond_order": 0.49, "charge": -1.0, "hydrogen_bonds_accepted": 1}, {"atoms": "Si2–O1", "group": "OH", "length_ang": 1.687, "bond_order": 0.69, "charge": -0.91, "hydrogen_bonds_accepted": 0, "angle_from_the_leaving_atom": 89}, {"atoms": "Si2–O3", "group": "OH", "length_ang": 1.703, "bond_order": 0.66, "charge": -0.87, "hydrogen_bonds_accepted": 1, "angle_from_the_leaving_atom": 90}, {"atoms": "Si2–O6", "group": "OH", "length_ang": 1.744, "bond_order": 0.57, "charge": -0.79, "hydrogen_bonds_accepted": 1, "angle_from_the_leaving_atom": 87}, {"atoms": "Si2–H16", "group": "H", "length_ang": 1.515, "bond_order": 0.77, "charge": -0.29, "angle_from_the_leaving_atom": 176}], "other_changing_bonds": [{"atoms": "O6–H23", "length_ang": 1.227, "bond_order": 0.39}, {"atoms": "O7–H23", "length_ang": 1.182, "bond_order": 0.44}]}, {"point": "intermediate 2", "what": "an adduct", "molecules": "Si₂H₇O₄⁻ + H₃PO₄ + H₃O⁺ + 2 H₂O", "free_energy_at_25_C_kJ_per_mol": {"ωB97M-V": 83.3, "PBE0-D3(BJ)": 74.9, "r²SCAN-D4": 69.0, "LC-ωPBE-D3(BJ)": 78.3, "ωB97M-V in C-PCM": 83.7}, "energy_without_thermal_terms_by_ωB97M-V_kJ_per_mol": 12.2, "centre": "Si2", "centre's_charge": 1.61, "centre's_neighbours": [{"atoms": "Si2–O4", "group": "O(Si), which leaves", "length_ang": 1.812, "bond_order": 0.47, "charge": -0.99, "hydrogen_bonds_accepted": 1}, {"atoms": "Si2–O1", "group": "OH", "length_ang": 1.69, "bond_order": 0.69, "charge": -0.91, "hydrogen_bonds_accepted": 0, "angle_from_the_leaving_atom": 88}, {"atoms": "Si2–O3", "group": "OH", "length_ang": 1.707, "bond_order": 0.65, "charge": -0.87, "hydrogen_bonds_accepted": 1, "angle_from_the_leaving_atom": 89}, {"atoms": "Si2–O6", "group": "OH", "length_ang": 1.716, "bond_order": 0.62, "charge": -0.84, "hydrogen_bonds_accepted": 1, "angle_from_the_leaving_atom": 87}, {"atoms": "Si2–H16", "group": "H", "length_ang": 1.52, "bond_order": 0.77, "charge": -0.3, "angle_from_the_leaving_atom": 178}]}, {"point": "saddle 3", "what": "Between the two ends of its descents, Si2–O4 breaks and H24 moves from O9 to O4.", "unstable_mode_per_cm": "546i", "that_mode_mostly_changes": ["O4–H24", "O9–H24"], "free_energy_at_25_C_kJ_per_mol": {"ωB97M-V": 79.1, "PBE0-D3(BJ)": 68.8, "r²SCAN-D4": 62.6, "LC-ωPBE-D3(BJ)": 72.9, "ωB97M-V in C-PCM": 83.0}, "energy_without_thermal_terms_by_ωB97M-V_kJ_per_mol": 20.8, "note": "By ωB97M-V, with the thermal terms, it lies under a neighbouring minimum, and so is no barrier from that side.", "centre": "Si2", "centre's_charge": 1.63, "centre's_neighbours": [{"atoms": "Si2–O4", "group": "O(Si), which leaves", "length_ang": 1.936, "bond_order": 0.4, "charge": -0.94, "hydrogen_bonds_accepted": 1}, {"atoms": "Si2–O1", "group": "OH", "length_ang": 1.726, "bond_order": 0.62, "charge": -0.96, "hydrogen_bonds_accepted": 0, "angle_from_the_leaving_atom": 177}, {"atoms": "Si2–O3", "group": "OH", "length_ang": 1.685, "bond_order": 0.68, "charge": -0.87, "hydrogen_bonds_accepted": 1, "angle_from_the_leaving_atom": 87}, {"atoms": "Si2–O6", "group": "OH", "length_ang": 1.69, "bond_order": 0.66, "charge": -0.86, "hydrogen_bonds_accepted": 1, "angle_from_the_leaving_atom": 86}, {"atoms": "Si2–H16", "group": "H", "length_ang": 1.483, "bond_order": 0.8, "charge": -0.25, "angle_from_the_leaving_atom": 86}], "other_changing_bonds": [{"atoms": "O4–H24", "length_ang": 1.255, "bond_order": 0.36}, {"atoms": "O9–H24", "length_ang": 1.159, "bond_order": 0.47}]}, {"point": "the products' complex", "molecules": "H₃PO₄ + SiH₄O₃ + SiH₄O + 3 H₂O", "free_energy_at_25_C_kJ_per_mol": {"ωB97M-V": 36.1, "PBE0-D3(BJ)": 26.8, "r²SCAN-D4": 25.7, "LC-ωPBE-D3(BJ)": 34.3, "ωB97M-V in C-PCM": 33.5}, "energy_without_thermal_terms_by_ωB97M-V_kJ_per_mol": -29.3, "centre": "Si2", "centre's_charge": 1.68, "centre's_neighbours": [{"atoms": "Si2–O4", "group": "OH(Si), which leaves", "length_ang": 3.748, "bond_order": 0, "charge": -0.9, "hydrogen_bonds_accepted": 1}, {"atoms": "Si2–O1", "group": "OH", "length_ang": 1.627, "bond_order": 0.81, "charge": -0.93, "hydrogen_bonds_accepted": 0}, {"atoms": "Si2–O3", "group": "OH", "length_ang": 1.645, "bond_order": 0.74, "charge": -0.92, "hydrogen_bonds_accepted": 1}, {"atoms": "Si2–O6", "group": "OH", "length_ang": 1.658, "bond_order": 0.7, "charge": -0.89, "hydrogen_bonds_accepted": 1}, {"atoms": "Si2–H16", "group": "H", "length_ang": 1.47, "bond_order": 0.86, "charge": -0.21}]}], "barrier": {"at_25_C_kJ_per_mol": {"ωB97M-V": 83.3, "PBE0-D3(BJ)": 74.9, "r²SCAN-D4": 69.0, "LC-ωPBE-D3(BJ)": 78.3, "ωB97M-V in C-PCM": 83.8}, "range_over_the_methods_kJ_per_mol": 14.8, "that_range_as_percent_of_ωB97M-V's_barrier": 18, "by_ωB97M-V_it_runs": "from the separate reactants to intermediate 2", "its_parts_by_ωB97M-V_kJ_per_mol": {"energy_in_a_vacuum": -14.7, "the_continuum": 26.9, "zero_point_energy": 10.4, "thermal_enthalpy": -5.1, "minus_T_times_entropy": 65.7}, "the_same_rise_by_the_structures'_B3LYP-D4_kJ_per_mol": 83.8}, "rates": [{"celsius": 25, "barrier_by_ωB97M-V_kJ_per_mol": 83.3, "log10_of_the_rate_per_second_with_1_mol_per_L_of_etchant": {"ωB97M-V": -1.8, "PBE0-D3(BJ)": -0.3, "r²SCAN-D4": 0.7, "LC-ωPBE-D3(BJ)": -0.9, "ωB97M-V in C-PCM": -1.9}, "log10_of_the_dilute_rate_constant_from_the_separate_reactants_by_ωB97M-V_L_per_mol_s": -1.8}, {"celsius": 80, "barrier_by_ωB97M-V_kJ_per_mol": 95.3, "log10_of_the_rate_per_second_with_1_mol_per_L_of_etchant": {"ωB97M-V": -1.2, "PBE0-D3(BJ)": 0.0, "r²SCAN-D4": 0.9, "LC-ωPBE-D3(BJ)": -0.5, "ωB97M-V in C-PCM": -1.4}}, {"celsius": 160, "barrier_by_ωB97M-V_kJ_per_mol": 113.0, "log10_of_the_rate_per_second_with_1_mol_per_L_of_etchant": {"ωB97M-V": -0.7, "PBE0-D3(BJ)": 0.3, "r²SCAN-D4": 1.1, "LC-ωPBE-D3(BJ)": -0.1, "ωB97M-V in C-PCM": -0.8}}], "net_reaction": {"about": "That bond's reaction with the neutral reagent, between separate molecules in the continuum with no explicit water, each at 1 mol/L but for water, which is pure. Against eight measured equilibria, ωB97M-V's net reactions are 28 kJ/mol (109%) too favourable for the four in which HF replaces a borate's OH, and 6 (47%) off on average for the rest.", "smiles": "O + O[SiH](O)O[SiH3] >> O[SiH3] + O[SiH](O)O", "free_energy_at_25_C_kJ_per_mol": {"ωB97M-V": 4.3, "PBE0-D3(BJ)": 4.6, "r²SCAN-D4": 3.9, "LC-ωPBE-D3(BJ)": 5.9, "CCSD(T)": 6.7, "ωB97M-V in C-PCM": 4.9}, "energy_without_thermal_terms_by_ωB97M-V_kJ_per_mol": 18.8}, "other_saddles_or_held_points": {"about": "These are the structures' own B3LYP-D4 energies, with no thermal terms, above the reactants' complex. None is on the paths above.", "list": [{"between": ["the products' complex", "an adduct"], "is_a_saddle": true, "energy_kJ_per_mol": 70.0, "changing_bonds_ang": ["Si–O 2.14"]}, {"between": ["the products' complex", "an adduct"], "is_a_saddle": true, "energy_kJ_per_mol": 84.1, "changing_bonds_ang": ["Si–O 2.00", "O–H 1.17", "O–H 1.25"]}, {"between": ["the reactants' complex", "intermediate 2"], "is_a_saddle": true, "energy_kJ_per_mol": 85.3, "changing_bonds_ang": ["Si–O 1.89", "O–H 1.29", "O–H 1.14"]}, {"between": ["intermediate 1", "an adduct"], "is_a_saddle": true, "energy_kJ_per_mol": 86.3, "changing_bonds_ang": ["O–H 1.20", "O–H 1.22"]}, {"between": ["the products' complex", "a side reaction's product"], "is_a_saddle": true, "energy_kJ_per_mol": 88.6, "changing_bonds_ang": ["Si–O 1.90", "O–H 1.21", "O–H 1.06", "O–H 1.42", "O–H 1.03", "O–H 1.21", "O–H 1.54"]}, {"between": ["the products' complex", "intermediate 1"], "is_a_saddle": true, "energy_kJ_per_mol": 89.7, "changing_bonds_ang": ["O–H 1.43", "O–H 1.25", "O–H 1.17", "O–H 1.06"]}]}, "starts_in_the_search": 9550, "series": ["Si–OSiH₃, with OH or H on the centre, in which what changes is the number of H groups on the centre", "SiH(OH)₂–OSiH₃ with each etchant"], "structures_ang": {"the separate cluster": ["O -1.277 1.884 0.457", "Si -0.528 0.517 0.965", "O -1.491 -0.809 0.823", "O 0.790 0.180 0.076", "Si 1.501 -0.727 -1.105", "H -1.636 1.933 -0.444", "H -0.141 0.790 2.353", "H -2.372 -0.798 1.228", "H 2.922 -0.323 -1.189", "H 0.829 -0.480 -2.403", "H 1.403 -2.166 -0.761"], "the reactants' complex": ["O 2.088 0.435 1.616", "Si 2.562 1.404 0.370", "O 1.399 2.480 -0.016", "O 2.926 0.401 -0.864", "Si 2.608 -0.204 -2.361", "O -1.307 -1.347 2.607", "O -2.612 -0.426 0.587", "P -1.687 0.432 -0.346", "O -0.593 -0.521 -0.954", "O -2.570 0.864 -1.553", "O -1.115 1.630 0.342", "O 0.797 -1.830 0.823", "O -3.619 -0.979 -3.030", "O -0.169 1.172 2.882", "H 1.347 0.756 2.198", "H 3.776 2.159 0.710", "H 0.449 2.193 0.047", "H 3.874 -0.219 -3.131", "H 2.096 -1.588 -2.237", "H 1.613 0.643 -3.059", "H -0.559 -1.745 2.112", "H -0.932 -0.500 2.941", "H -2.144 -0.815 1.417", "H -0.052 -1.069 -0.294", "H -2.976 0.120 -2.120", "H 1.412 -1.121 1.136", "H 1.351 -2.569 0.530", "H -4.168 -1.586 -2.506", "H -2.936 -1.543 -3.427", "H -0.242 1.895 3.523", "H -0.615 1.479 2.057"], "saddle 1": ["O 0.832 3.033 -1.258", "Si 1.345 1.571 -0.689", "O 0.578 1.071 0.713", "O 2.860 1.948 -0.100", "Si 4.377 1.371 0.133", "O -4.510 -1.360 -0.489", "O -0.190 -3.022 0.949", "P -1.189 -2.018 0.274", "O -1.250 -0.710 1.167", "O -2.561 -2.723 0.511", "O -0.860 -1.699 -1.143", "O -0.751 0.979 -1.607", "O -3.197 1.030 -0.035", "O 2.263 -2.129 0.850", "H 1.463 3.755 -1.116", "H 1.618 0.511 -1.661", "H 1.118 1.169 1.515", "H 4.685 0.309 -0.858", "H 4.502 0.805 1.499", "H 5.341 2.486 -0.023", "H -5.331 -1.426 0.024", "H -4.192 -0.433 -0.361", "H 0.775 -2.712 0.910", "H -0.524 -0.031 0.975", "H -3.368 -2.223 0.125", "H -1.552 1.282 -1.135", "H -0.805 -0.006 -1.539", "H -3.624 1.757 0.444", "H -2.629 0.582 0.621", "H 2.481 -1.861 -0.058", "H 2.293 -1.304 1.362"], "intermediate 1": ["O 2.410 -0.225 -1.847", "Si 1.559 0.858 -0.909", "O 1.043 0.313 0.622", "O 2.935 1.684 -0.300", "Si 3.455 3.194 0.028", "O -3.801 -1.633 -0.059", "O 0.273 -4.143 0.939", "P -0.579 -2.942 0.356", "O -0.435 -1.710 1.314", "O -2.059 -3.410 0.510", "O -0.114 -2.669 -1.029", "O -0.001 -0.095 -1.623", "O -2.409 0.630 -0.690", "O -1.309 1.621 1.562", "H 3.369 -0.108 -1.773", "H 0.878 2.043 -1.462", "H 1.693 0.502 1.318", "H 3.423 3.453 1.492", "H 2.606 4.213 -0.645", "H 4.855 3.353 -0.443", "H -4.365 -1.425 0.702", "H -3.331 -0.787 -0.279", "H 0.052 -4.422 1.846", "H 0.182 -0.963 1.019", "H -2.774 -2.695 0.297", "H -0.896 0.236 -1.329", "H -0.019 -1.084 -1.472", "H -2.905 1.288 -1.202", "H -2.123 1.088 0.145", "H -1.182 2.581 1.588", "H -0.432 1.253 1.323"], "saddle 2": ["O 2.833 0.218 1.842", "Si 1.395 0.563 1.029", "O 1.267 1.860 -0.066", "O 1.936 -0.500 -0.306", "Si 3.071 -1.693 -0.327", "O 0.043 -0.523 1.215", "O -0.798 -2.034 -0.461", "P -1.073 -1.370 -1.818", "O 0.208 -0.544 -2.221", "O -1.238 -2.517 -2.908", "O -2.313 -0.535 -1.905", "O -2.322 0.318 2.293", "O -1.111 3.074 -0.371", "O -2.827 1.227 -0.148", "H 2.888 0.632 2.716", "H 0.842 1.439 2.135", "H 1.597 1.671 -0.959", "H 2.906 -2.642 0.803", "H 2.878 -2.439 -1.597", "H 4.452 -1.153 -0.310", "H -0.719 -0.194 1.747", "H -2.690 0.850 0.773", "H -0.370 -1.318 0.376", "H 0.940 -0.526 -1.509", "H -0.477 -3.118 -2.988", "H -2.349 1.021 2.963", "H -2.897 -0.388 2.633", "H -1.117 3.477 -1.254", "H -0.210 2.662 -0.268", "H -2.616 0.494 -0.844", "H -2.129 1.991 -0.266"], "intermediate 2": ["O 2.824 0.211 1.825", "Si 1.374 0.559 1.030", "O 1.260 1.847 -0.085", "O 1.931 -0.514 -0.320", "Si 3.101 -1.674 -0.333", "O 0.045 -0.510 1.216", "O -0.825 -2.102 -0.479", "P -1.071 -1.382 -1.837", "O 0.228 -0.586 -2.191", "O -1.246 -2.526 -2.917", "O -2.300 -0.537 -1.896", "O -2.358 0.349 2.311", "O -1.100 3.085 -0.346", "O -2.814 1.246 -0.132", "H 2.891 0.630 2.695", "H 0.858 1.473 2.129", "H 1.580 1.641 -0.977", "H 2.961 -2.627 0.796", "H 2.931 -2.427 -1.603", "H 4.467 -1.096 -0.316", "H -0.698 -0.172 1.761", "H -2.687 0.870 0.794", "H -0.447 -1.464 0.278", "H 0.962 -0.564 -1.457", "H -0.486 -3.127 -3.010", "H -2.410 1.055 2.976", "H -2.940 -0.357 2.637", "H -1.116 3.506 -1.220", "H -0.198 2.664 -0.263", "H -2.604 0.515 -0.819", "H -2.112 2.011 -0.248"], "saddle 3": ["O 0.610 1.300 2.527", "Si 1.290 0.468 1.177", "O 1.140 1.865 0.246", "O 2.050 -0.365 -0.398", "Si 3.390 -1.335 -0.411", "O 0.092 -0.719 1.066", "O -0.616 -2.076 -0.962", "P -0.732 -1.121 -2.205", "O 0.568 -0.302 -2.301", "O -0.824 -2.095 -3.457", "O -1.987 -0.304 -2.215", "O -2.455 -0.289 2.048", "O -1.264 3.034 -0.015", "O -2.804 1.033 -0.216", "H 0.652 0.800 3.354", "H 2.557 0.085 1.848", "H 1.499 1.794 -0.650", "H 3.257 -2.438 0.573", "H 3.512 -1.904 -1.775", "H 4.610 -0.555 -0.089", "H -0.725 -0.547 1.583", "H -2.709 0.497 0.631", "H -0.308 -1.584 -0.112", "H 1.305 -0.348 -1.408", "H -0.030 -2.635 -3.614", "H -2.618 0.264 2.830", "H -2.998 -1.085 2.176", "H -0.355 2.659 0.130", "H -2.187 1.866 -0.122", "H -2.460 0.469 -1.010", "H -1.459 3.565 0.773"], "the products' complex": ["O 2.340 0.448 1.509", "Si 0.885 1.083 1.860", "O 0.432 2.253 0.796", "O 2.504 -1.318 -0.519", "Si 2.460 -2.931 -0.114", "O -0.235 -0.140 1.841", "O -0.849 -1.645 -0.191", "P -0.866 -0.974 -1.606", "O 0.470 -0.455 -2.020", "O -1.293 -2.125 -2.594", "O -2.022 0.068 -1.680", "O 1.341 2.107 -1.674", "O -2.160 2.014 -0.017", "O -2.770 0.518 2.230", "H 2.440 -0.189 0.753", "H 0.939 1.695 3.196", "H 0.813 2.244 -0.135", "H 1.736 -3.130 1.165", "H 1.793 -3.704 -1.188", "H 3.863 -3.379 0.050", "H -1.178 0.096 2.092", "H -2.045 0.850 -1.015", "H -0.559 -1.064 0.590", "H 1.782 -0.985 -1.119", "H -2.166 -2.527 -2.436", "H 0.999 1.210 -1.904", "H 0.882 2.718 -2.270", "H -2.541 2.825 -0.388", "H -1.243 2.242 0.284", "H -2.972 1.041 3.021", "H -2.782 1.156 1.482"]}, "run_times": ["search by a learned potential (OrbMol-v2) plus a model of solvation (31 atoms): 821 s on 32 vCPUs (AMD EPYC).", "convergence of saddles, with the descents to their ends, by B3LYP-D4 in C-PCM water, in PySCF, 10 runs (31 atoms): 418 to 1,334 s each on 16 vCPUs (AMD EPYC, Intel Xeon).", "relaxation of the lowest candidates by B3LYP-D4 in C-PCM water, in PySCF, 5 runs (31 atoms): 59 to 982 s each on 16 vCPUs (AMD EPYC).", "vibrations by B3LYP-D4 in C-PCM water, in PySCF, 7 runs (31 atoms): 674 to 1,215 s each on 32 vCPUs (AMD EPYC, Intel Xeon).", "def2-TZVPD single points in PySCF, in four functionals in SMD water, and in ωB97M-V also in C-PCM and a vacuum, 12 runs (31 atoms): 766 to 1,061 s each on 8 vCPUs (AMD EPYC, Intel Xeon).", "search by a learned potential (OrbMol-v2) plus a model of solvation, 2 runs (11 to 20 atoms): 52 to 636 s each on 16 vCPUs (AMD EPYC, Intel Xeon).", "relaxation of the lowest candidates by B3LYP-D4 in C-PCM water, in PySCF, 4 runs (3 to 11 atoms): 17 to 135 s each on 4 vCPUs (AMD EPYC).", "vibrations by B3LYP-D4 in C-PCM water, in PySCF, 4 runs (3 to 11 atoms): 7 to 135 s each on 4 vCPUs (AMD EPYC).", "relaxation of the lowest candidates by B3LYP-D4 in C-PCM water, in PySCF (20 atoms): 182 s on 8 vCPUs (AMD EPYC).", "vibrations by B3LYP-D4 in C-PCM water, in PySCF (20 atoms): 343 s on 16 vCPUs (AMD EPYC).", "search by a learned potential (OrbMol-v2) plus a model of solvation, 3 runs (3 to 8 atoms): 10 to 155 s each on 4 vCPUs (AMD EPYC).", "def2-TZVPD single points in PySCF, in four functionals in SMD water, and in ωB97M-V also in C-PCM and a vacuum, 5 runs (3 to 20 atoms): 18 to 464 s each on 4 vCPUs (AMD EPYC, Intel Xeon)."]}